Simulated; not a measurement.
{"formula": "AlAm3S6", "space_group": "Cmc2_1", "property": "orbital make-up of the electronic states", "method": {"name": "r²SCAN, with Löwdin's projections of the states", "program": "our DFT code", "known_error": "In our tests on 61 crystals, our DFT code and VASP agreed within 0.05 eV on a centre and 1 point on a share nine times in ten, but another choice of orbitals often changes a share by 10 to 60% of itself, and typically moves a centre by 0.1 eV, or by 0.3 for an early metal's d and 0.7 for a metal's p."}, "notes": ["Our DFT code projects the states on free atoms' orbitals, made orthogonal by Löwdin's method, and our own script averages over energy, so counts and shares are approximate.", "A shell's centre is the mean energy of the middle 80% of its filled states, over all its element's atoms, and its marks are the means around their 10% and 90% points. Its count includes its share of the bonds, so a formally empty shell has one too.", "Energies are from the Fermi level, and states are counted down to −12 eV, or −17 for Al 3p, Am 6d and S 3p. A shell may have gaps between its marks, so its centre is a mean and needn't be a level. Weight in a distant band can pull a mark far out, and the centre too.", "In reality the 5f states of Am are much changed by spin–orbit coupling and by correlation, which are left out, so their figures are only a rough guide.", "Densities of states are of both spins, and are converged to about 5%, except beside narrow peaks and in dips. Those at the Fermi level are averaged over about 0.1 eV, so beside a steep edge they take in its tail.", "The rest of the states lies in shells that aren't named, such as most elements' outer s, or in no orbital, as between the atoms. Most metals' empty p shells aren't projected on, so their neighbours' counts and shares take in part of that weight.", "The d shell of Am is wide enough to take in part of the neighbours' states, so its weight in the filled states and at the Fermi level can be too high.", "The remaining notes are on the crystal's structure and ground state.", "Nearly all the compounds of Am from which the hull is built are copies of like elements' compounds, so a missing competing phase is likelier than usual.", "A partly filled 5f shell has several states in r²SCAN, and a calculation can end in one that is up to 0.1 eV per atom above the lowest, with another gap and another ranking of the magnetic orders. In our tests against measurement, r²SCAN bound trivalent americium too weakly, by about 0.8 eV for each Am atom, and tetravalent by 0.4. So it can make americium divalent where it really isn't.", "The ground state's moments on americium are the spins alone, without the orbital moments that spin–orbit coupling brings. In trivalent americium, the usual kind, the orbital moment cancels the spin, so americium may really have no moment.", "r²SCAN puts the filled 5f levels of americium too high and the empty ones too low, which can close a gap, and then makes its magnetic order unreliable.", "r²SCAN can give a metal moments that are too large, or that the real one lacks, and can choose the wrong order."], "values": {"filled_shells": {"Al 3p": {"electrons_per_atom": 1.6, "centre_eV": null, "lower_mark_eV": null, "upper_mark_eV": -2.7}, "Am 6d": {"electrons_per_atom": 1.9, "centre_eV": null, "lower_mark_eV": null, "upper_mark_eV": -1.7}, "Am 5f": {"electrons_per_atom": 6.4, "centre_eV": -1.04, "lower_mark_eV": -2.1, "upper_mark_eV": -0.5}, "S 3p": {"electrons_per_atom": 4.6, "centre_eV": -2.79, "lower_mark_eV": -4.5, "upper_mark_eV": -1.4}}, "states_at_the_fermi_level_per_eV_per_atom": 0.4, "mean_states_per_eV_per_atom_in_ranges_from_the_fermi_level": {"−1.5 to 0 eV": 1.31, "−0.3 to 0 eV": 0.37, "0 to 0.3 eV": 0.57, "0 to 1.5 eV": 0.2}, "shares_at_the_fermi_level_percent": {"Am 5f": 77, "S 3p": 17, "Am 6d": 4, "the rest": 2}, "states_at_the_fermi_level_per_eV_per_atom_of_its_element": {"Al 3p": 0.013, "Am 6d": 0.049, "Am 5f": 1.01, "S 3p": 0.11}}, "structure": {"cell": {"a": 10.841, "b": 13.63, "c": 6.537}, "sites": [["Al", "4a", 0, 0.1962, 0], ["Am", "4a", 0, 0.393, 0.3889], ["Am", "8b", 0.1847, 0.1019, 0.4475], ["S", "4a", 0, 0.0419, 0.1297], ["S", "4a", 0, 0.2146, 0.658], ["S", "8b", 0.1611, 0.264, 0.1642], ["S", "8b", 0.16, 0.4788, 0.6691]], "relaxed_in": "r²SCAN", "starting_structure": "a guess, made by putting other elements into another crystal's structure, with its cell estimated from like compounds, by learned potentials and a fit to DFT's volumes"}, "ground_state": {"method": "r²SCAN", "program": "our DFT code", "energy_above_hull_meV_per_atom": 0, "magnetic_order": "ferromagnetic"}, "notes_on_the_results": {"notes": ["Part of Al 3p lies far down, among the s bands, which pull its lower mark down to −12.8 eV, and can pull its centre too, which comes out at −6.77 eV, so neither is given as a value.", "Part of Am 6d lies far down, among the s bands, which pull its lower mark down to −12.6 eV, and can pull its centre too, which comes out at −4.93 eV, so neither is given as a value.", "Within 1.5 eV of the Fermi level the density of states, per eV and atom and averaged over about 0.1 eV, is highest (2.62) at −0.80 eV. It stays above half of that from −1.43 to −0.63 eV. Within 1.5 eV of the Fermi level it is lowest (0.000) at +1.35 eV.", "The remaining notes are on the crystal's structure and ground state.", "Spin–orbit coupling takes the ground state's density of states at the Fermi level from 0.40 to 0.51 per eV per atom."]}, "run_times": {"this_property": ["Our DFT code, r²SCAN single point with density of states (20 atoms, 150 k-points, 640-point k-mesh for the density of states, spin-polarised): 9.1 min on 16 vCPUs (Intel Xeon)."]}}